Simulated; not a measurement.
{"formula": "Ba2PdS3", "space_group": "Immm", "property": "effective masses", "method": {"name": "HSE06 with spin–orbit coupling and without phonons, as the bare bands' conductivity masses, averaged over each edge's carriers at 300 K", "program": "dft"}, "notes": ["Coordinates of k are in the reciprocal axes of the conventional cell."], "caution": "Some of these results are doubtful; see the notes after them.", "values": {"electron_mass_mₑ": 0.23, "electron_mass_in_the_lightest_direction_mₑ": 0.092, "electron_mass_in_the_heaviest_direction_mₑ": 2.0, "electron_density_of_states_mass_mₑ": 0.46, "effective_density_of_conduction_states_at_300_K_per_cm3": 7.9e+18, "hole_mass_mₑ": 1.9, "hole_mass_in_the_lightest_direction_mₑ": 0.94, "hole_mass_in_the_heaviest_direction_mₑ": 34, "hole_density_of_states_mass_mₑ": 3.9, "effective_density_of_valence_states_at_300_K_per_cm3": 2e+20}, "structure": {"cell": {"a": 4.353, "b": 4.744, "c": 15.554}, "sites": [["Ba", "4i", 0, 0, 0.3553], ["Pd", "2a", 0, 0, 0], ["S", "2d", 0.5, 0, 0.5], ["S", "4i", 0, 0, 0.1541]], "relaxed_in": "r²SCAN+rVV10", "starting_structure": "a calculated one from the Open Quantum Materials Database"}, "ground_state": {"method": "r²SCAN+rVV10", "program": "dft", "energy_above_hull_meV_per_atom": 51, "magnetic_order": "none"}, "notes_on_the_results": {"notes": ["Electrons at 300 K, from the DFT code's levels in HSE06, with spin–orbit coupling. The sums are on a k-mesh of 13,824 points, which is filled where there are carriers. HSE06's levels were found at 77 distinct points, and give a gap of 0.41 eV. The electrons lie in one valley at Γ.", "Over all their valleys, the conductivity mass is 0.092 mₑ along b, 0.68 along c and 2.03 along a, with a harmonic mean of 0.23. The density-of-states mass is 0.46 mₑ, and so the complexity factor is 2.8, which is that mass over the conductivity mass's harmonic mean in all three directions, both unrounded, to the power 3/2. Among the calculated states within 0.1 eV of the edge, the next band lies at least 2.76 eV higher at the same wavevector.", "Holes at 300 K, from the DFT code's levels in HSE06, with spin–orbit coupling. The sums are on a k-mesh of 5,280 points, which is filled where there are carriers. HSE06's levels were found at 312 distinct points, and give a gap of 0.41 eV. Of the holes, 95% lie in two valleys at the zone-boundary point k = (0, 0.5, 0.5) and 5% in one valley at the zone-boundary point k = (0, 0, 1), 0.03 eV further from the gap.", "Over all their valleys, the conductivity mass is 0.94 mₑ along b, 2.08 along a and 33.5 along c, with a harmonic mean of 1.91. The density-of-states mass is 3.94 mₑ, and so the complexity factor is 3.0, which is that mass over the conductivity mass's harmonic mean in all three directions, both unrounded, to the power 3/2. Among the calculated states within 0.1 eV of the edge and the valleys within 0.2 eV, the next band lies at least 0.11 eV lower at the same wavevector.", "HSE06 can misplace one valley against another by 0.1 eV. The assured values, the least that are left with any one moved that far, though none beyond 0.2 eV is moved towards the edge, are 1.31 mₑ for the density-of-states mass and 1.2 for the complexity factor. With such a move either way, of the farther valleys too, or with none, the conductivity mass is estimated at 0.77 to 0.95 mₑ in whichever direction is then lightest, and 2.71 to 160 in the heaviest."], "on_the_method": {"known_error": "We have no test on so narrow a gap, and in our tests on 15 crystals without moments and with gaps over 1 eV, HSE06's electron masses were typically 10% from the measured ones, while holes' are less sure."}}, "run_times": {"this_property": ["HSE06 single point with band energies, 2 runs (6 atoms, 144 k-points, bands at 4 k-points): 1.7 to 1.8 min each on 16 vCPUs (AMD EPYC).", "HSE06 single point (6 atoms, 144 k-points): 41 s on 16 vCPUs (AMD EPYC).", "r²SCAN single point with band energies, 2 runs (6 atoms, 64 k-points, bands at 49 k-points): 9 to 11 s each on 4 vCPUs (AMD EPYC).", "HSE06+SOC single point with band energies, 24 runs (6 atoms, 64 k-points): from 2.6 min (bands at 6 k-points) to 16 min (bands at 29 k-points) on 16 vCPUs, summing to 3.7 h.", "Together these used 60 vCPU-hours."]}}